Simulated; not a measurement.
{"film": "Al3Ti", "face": "Al₃Ti(110)", "precursor": "Ti(C6H6)2", "co_reactants": ["Al(CH3CH(CH2)CH3)3"], "abbreviations": {"CH3CH(CH2)CH3": "isobutyl, C4H9", "C6H6": "benzene, C6H6"}, "about": "A calculated cycle of thermal atomic layer deposition (ALD), in growth on one face of the film itself, so it says nothing of nucleation on another material. Its values are calculated, and use a measurement only where they say so. The precursor and the process may never have been tried, and volatility wasn't calculated. * marks an adsorbed species, (g) a gas and (s) a solid. Formulas show which atoms are joined, and no multiple bonds.", "caveat": "In rev-vdW-DF2's tests of this slab with Cl, CO and an adatom, a finer k-mesh than the energies' moved an energy of adsorption by up to 0.03 eV (1.9%), a wider cell (where the site was the same) by 0.007 eV (0.5%), and more held layers by 0.07 eV (4.5%), where the percentages are of those energies' mean size.", "series": ["Thermal ALD on Al₃Ti(110) with Al(CH3CH(CH2)CH3)3, in which the metal's precursor changes", "Thermal ALD on Al₃Ti(110) from Ti(C6H6)2, in which the co-reactant changes", "Thermal ALD from Ti(C6H6)2 and Al(CH3CH(CH2)CH3)3, in which the film or its face changes"], "conditions": "Ti(C6H6)2 at 10 Pa for 2 s, then Al(CH3CH(CH2)CH3)3 at 100 Pa for 10 s, each followed by 5 s in vacuum.", "method": {"slab": "The slab was cut from the crystal at rev-vdW-DF2's lattice (a = 3.833, c = 8.610 Å), and is 8.1 Å thick, with its lowest 57% of atoms held and Al outermost. In rev-vdW-DF2 it had the lowest surface energy of 23 endings of 9 low-index faces that aren't polar, each in its smallest cell, at chemical potentials midway between those of the film's equilibria with its two neighbouring solids.", "dft": "Plane-wave PAW DFT in our DFT code. Each adsorbed fragment and each step was calculated alone on a slab about 11 to 14 Å wide. Learned potentials proposed poses and paths, and rev-vdW-DF2 gave the structures and the adsorbates' harmonic vibrations. r²SCAN+rVV10, optB88-vdW and RPBE are single points on those. optB88-vdW is close kin to rev-vdW-DF2, so their agreement shows little. RPBE has no dispersion, and can leave a molecule unbound on those structures, which acts as a false barrier to its landing, so its kinetics means little for bulky precursors.", "network": "The steps were listed by rule: the loss of each ligand, the scissions of small fragments, chosen transfers of H and of ligands, and the ways to volatile products. A step outside that list may be faster. A metal complex or silane that any of our cycles doses is taken only in the pose in which it lands, even where a step makes it on the face. Some have a form that is lower by 0.2 to about 2 eV, so such a step can be far too slow. A larger ligand breaks down only by the one or two routes that a rough search with the learned potential PET-MAD found easiest, and takes H in one order. That choice matters: for one Ru precursor, adding other cycles' carbon fragments cut the growth 7 to 600 times, and the precursor's own deposition thousands of times. The co-reactant by itself runs on all this cycle's steps, which depend on the precursor's ligands, so its own deposit, and whether growth counts as self-limited, can differ greatly between cycles on one face.", "rates": "Harmonic transition-state theory, on the adsorbates' own modes less a saddle's lowest, with those under 50 cm⁻¹ raised to that, and ideal gases with their full entropy. There's no tunnelling, and equivalent paths count once. Diffusion and a molecule's landing in its adsorbed state are assumed to have no barrier. An atom joins or leaves a solid, with no barrier, as a bare adatom. On a flat face a lone one usually lies well above the solid, so the last ligand may leave more easily at a real step or island. A metal atom can also do so with one of the face's O, as at a kink, and in a further run with one halogen. Either can give etching, which may or may not be real. Where DFT's layers of a compound film's own elements, or of Al or Zn, gather into islands, atoms also pass straight between those and the solids, which can speed etching as well as growth, though a step's values are a lone adatom's. Other atoms first have to leave theirs.", "simulation": "Our own mean-field rate equations, with 15 sites a nm² and nothing fitted to measurements, ran from the clean face for up to 100 cycles. Residues can go on building up for thousands, so even a growth that isn't marked as still changing may later fall, or stop. By-products never return, one with a metal, Si or B but no C or H leaves no faster than its vapour pressure in that functional allows (where it isn't also a reactant, and the calculated solids and 100 Pa of O2 can make it up; RPBE's is often many powers of ten above the others', and can give false etching), and the face keeps its structure. In a cycle, residues stay on top and block the face, and a solid that their chemical potentials favour is only noted. The precursor was also run by itself, on the steps that all its cycles on this face share, and once more with its metal's carbides, nitrides, oxides and phosphides free to grow and one atomic layer of the film within reach. Any carbon of its own can also become graphite, with no barrier, in a third such run, and in no other. In those three its own O, and its N except on a nitride, are crowded as its other fragments are. No other solid has a surface of its own, so the model can miss the growth of an oxide that ends a real window. The cycles ended sooner only where they repeated exactly, or were very slow to integrate. Any others are marked as still changing if their deposit varied by over 5% plus 0.005 atoms a nm² in the last 30, unless they swing. A swing's mean can depend on the time steps. The metal and each calculated compound of the film's two elements can grow, with no barrier to nucleation or to mixing, though a bare metal atom reaches a compound only through its pure solid, and one atomic layer of the earlier film can react in each cycle, or in the whole of a reactant's run by itself. Many windows rest on that depth. Bare foreign adatoms that are under 1e-20 a site name no solid, unless the face also holds islands of them, or bare carbon chains.", "crowding": "A fragment's binding weakens as in DFT's layers of it, or of one with the same two or more atoms other than H, and steeply beyond the densest, which a small cell can make too sharp for a large ligand. Any other, and NH3, is raised by the layer's spreading pressure times its van der Waals footprint, and if it's volatile by at most its binding. Any attraction in DFT's layers is left out, unless single atoms gather into islands. A gas with a calculated vapour pressure counts as volatile above 1e-4 Pa, a sharp switch that can itself start or stop the growth. Only this cycle's own layers lend their curves, so another cycle on this face may crowd the same fragment differently. A molecule that may lie on top of the layer takes almost no room, so one that evaporates slowly can pile up past a layer. A metal complex's saddle is raised as its reactants are, and any other by the mean of its two sides. There are no hydrogen bonds between unlike species, so NH3 and H2O are hindered too much. In 5678 of our rev-vdW-DF2 calculations of a fragment or a saddle in a layer of another, made after this rule was chosen, the mean rise was 0.52 eV, and 0.80 eV by this rule, whose mean error was 0.50 eV (77% of the rises' mean size). 40% of those layers were of O, CO, Cl or F, and 75% on pure metals. A full layer can jam, since a step's products need their whole size in it, which can give a false lack of growth. Growth can be very sensitive to those sizes: making one residue 7% smaller cut one cycle's a hundredfold, and giving fragments that differ only in H their own sizes, in place of one, moved some onsets by over 200 K, in several functionals alike. The model also assumes that H crowds only H, that bare metal atoms crowd only each other, that a co-reactant's own O, N, halogen, Si, B, Al or Zn species crowd only each other (but for O beside a halide or oxide precursor), and that all the rest crowd each other. In DFT's layers those groups do crowd each other. The assumption stands in for a real layer's defects and for reactions on top of it, so the groups' amounts can add up to more than a real face holds. One further run has a single group. Where a layer was calculated in two cells, and its lone fragment binds more strongly in the wider one than in the narrower, that gain is left out, as is any smaller repulsion."}, "checks_against_measurements": ["This model missed our pass mark against published processes (70% of each outcome right, and temperatures within 50 K, better than guessing their median and 75% in order). So did an earlier version, whose cases guided its changes. It ran at its own doses, on flat faces, and is fitted to no case, but wasn't built blind to any. Growth counted, self-limited or not, at any temperature that the paper tried, unless one foreign solid stayed favoured. The figures are rev-vdW-DF2's. Its new cases are too few for a pass. Of 6 processes that grew the metal, it grew it in 3, but all of those are just old cases with one more dose. In 6 that grew an oxide or a nitride, it grew no metal, but nothing else either. Many of the published ones are only upper bounds, and one is disputed. On the old cases, which are no test of the changes, it grew the metal in 19 of the 24 that did (RPBE in 4, and rev-vdW-DF2 in 2 if every adsorbate crowds every other), and wrongly in 3 of the 11 that didn't. It was off by 78 K (16%; +58 K) in 18 lowest reported temperatures of growth, against 47 K for guessing, and by 267 K (50%; +255 K) in 8 of decomposition, or 126 K (24%; +37 K) with graphite, against 86 K. Temperatures outside 50 to 650 °C count as those ends, and without graphite 9 of the 15 precursors didn't decompose below 650 °C. Most of the processes that grew the metal burn the ligands of Ru, Rh or Ir, and none confirms the model's growth from a chloride, or of a silicide or an aluminide.", "Against the tabulated enthalpies of 26 whole reactions of 12 precursors (halides, carbonyls and RuO₄), for each molecule of precursor, the mean absolute error was 1.57 eV (47% of the mean size) in rev-vdW-DF2, 1.59 (47%) in r²SCAN+rVV10, 1.94 (57%) in optB88-vdW and 1.76 (52%) in RPBE. Every one was too far uphill in every method, so the methods' spread doesn't show this error. VASP repeated three of them in all but RPBE, and was a further 0.05 to 0.36 eV uphill (2% to 13% of the error). In rev-vdW-DF2, 93 differences between them of over 0.3 eV (5.1 on average) were 15% off, and 95% had the right sign. So rev-vdW-DF2 missed our pass mark (0.5 eV and 15%). For 3 that burn two precursors' ligands, the mean absolute error was 5.53 eV (8.9% of the mean size) in rev-vdW-DF2, 4.46 (7.1%) in r²SCAN+rVV10, 5.67 (9.1%) in optB88-vdW and 4.88 (7.8%) in RPBE. So rev-vdW-DF2 missed our pass mark (the same).", "Against 15 barriers of small molecules on Ru, Rh, Ir and NiAl, derived from measurements (three are those of functionals that match molecular beams, one of them RPBE), the mean absolute error was 0.41 eV (46% of the mean size) in rev-vdW-DF2, 0.50 (55%) in r²SCAN+rVV10, 0.35 (39%) in optB88-vdW and 0.16 (18%) in RPBE. On average rev-vdW-DF2 put the 7 from the gas 0.56 eV (77%) too low, the 5 splittings on the surface 0.29 eV (31%) too low and the 3 recombinations 0.28 eV (22%) too high. In rev-vdW-DF2, 29 differences between them of over 0.2 eV (0.87 on average) were 58% off, and 86% had the right sign. So rev-vdW-DF2 missed our pass mark (0.2 eV and 25%, with differences under 50% off and 85% right in sign). RPBE met it. Trends between faces are barely tested. No measured case had a halogen, a precursor or a large ligand, or was on Mo or a silicide.", "Against 9 binding energies of H, O and small molecules on Ru, Rh and Ir, derived from measurements, the mean absolute error was 0.33 eV (29% of the mean size) in rev-vdW-DF2, 0.49 (43%) in r²SCAN+rVV10, 0.33 (29%) in optB88-vdW and 0.29 (25%) in RPBE. In rev-vdW-DF2, all of them were too strong. RPBE's error is mostly that of NH₃ and two alkanes, which it binds too weakly or not at all. In rev-vdW-DF2, 7 differences between them of over 0.2 eV (0.61 on average) were 25% off, and 100% had the right sign. So rev-vdW-DF2 missed our pass mark (0.2 eV and 25%, with differences under 50% off and 85% right in sign). Trends between faces are barely tested. No measured case had a halogen, a precursor or a large ligand, or was on Mo or a compound."], "this_network": {"fragments": 68, "steps": {"with a saddle": 80, "with no saddle on their lowest proposed path": 1}, "layers": 10}, "how_steps_are_given": "Each functional's list is the reaction energy and the barrier (electronic, in eV), and log10 of the rate constant per second at 200, 300 and 400 °C. All are for the bare face, and count from reactants that lie apart, so crowding changes them. A rate is the constant times each reactant's coverage, and a landing's is for one site at its dose's pressure. The bonds and the prefactor are rev-vdW-DF2's, and the prefactor goes with the electronic barrier at 300 °C. The lists of fastest steps rank only scissions, chosen transfers and desorption, and not additions or most other reverse steps, which may be faster.", "cycle": {"simulation": "rev-vdW-DF2's at 400 °C", "outcome": "the cycles deposit an excess of the co-reactant's metal, with solid C favoured; the co-reactant by itself, from the clean face, goes on depositing its own metal", "route": "A closed route for one unit of film, which doesn't run at any useful rate. It's pieced together from the commonest steps in any of that simulation's cycles, with a preference for taking up a co-reactant and for ordinary by-products.", "net": {"reaction": "3 Al(CH3CH(CH2)CH3)3(g) + Ti(C6H6)2(g) → Al3Ti(s) + 2 C6H6(g) + 9 CH3C(CH2)CH3(g) + 9/2 H2(g)", "electronic energy, and free energy at 200, 300 and 400 °C with each gas at 1 bar, in eV": {"rev-vdW-DF2": [4.74, -4.48, -6.13, -7.79], "r²SCAN+rVV10": [5.47, -3.74, -5.39, -7.05], "optB88-vdW": [5.11, -4.1, -5.76, -7.41], "RPBE": [2.12, -7.09, -8.75, -10.4]}, "agreement": "The functionals agree on the sign at 300 °C, where they differ by up to 3.36 eV, or 52% of its mean size.", "by_other_methods": {"about": "Enthalpy at 298 K, partly from measurement. The gases and the solid's free atoms are in each method, in Gaussians, with rev-vdW-DF2's vibrations. The atoms condense by their elements' measured enthalpies of sublimation (CRC Handbook, 2000), and a compound forms from its elements in rev-vdW-DF2. It has no spin–orbit coupling, whose lowering of a heavy atom would put deposition further downhill. No rate or simulation uses it. Against the tabulated enthalpies of 12 reductions of gaseous halides and oxides by H₂, the mean absolute error was 0.46 eV (20% of the mean size) in ωB97M-V, 0.55 (23%) in ωB97M(2) and 0.35 (15%) in CCSD(T). So ωB97M-V missed our pass mark (0.5 eV and 15%). On the 26 reactions by which the slabs' methods were checked, the mean absolute error was 0.72 eV (21% of the mean size) in ωB97M-V, 0.85 (25%) in ωB97M(2) and 0.32 (9.4%) in CCSD(T). On the 3 that burn ligands, the mean absolute error was 1.68 eV (2.7% of the mean size) in ωB97M-V, 1.68 (2.7%) in ωB97M(2) and 0.32 (2.1%) in CCSD(T) (on the 1 that gave a value). No scored case had Rh or Ir.", "enthalpy_at_25_°C_eV": {"CCSD(T)": 4.28, "ωB97M-V": 3.87, "ωB97M(2)": 4.55}}}, "doses": [{"dose": "Ti(C6H6)2", "sum": "Ti(C6H6)2(g) + 3 Al* → Al3Ti(s) + 2 C6H6(g)", "steps": [{"step": "Ti(C6H6)2(g) → Ti(C6H6)2*", "rev-vdW-DF2": [-0.79, 0.0, 3.8, 3.7, 3.7], "r²SCAN+rVV10": [-0.8, 0.0, 3.8, 3.7, 3.7], "optB88-vdW": [-0.89, 0.0, 3.8, 3.7, 3.7], "RPBE": [0.21, 0.21, -3.2, -2.6, -2.1]}, {"step": "Ti(C6H6)2* → Ti(C6H6)* + C6H6*", "note": "Its top is the highest of several saddles.", "rev-vdW-DF2": [-1.18, 0.93, 3.1, 4.9, 6.2], "r²SCAN+rVV10": [-1.31, 0.62, 6.4, 7.6, 8.5], "optB88-vdW": [-1.18, 0.83, 4.2, 5.8, 6.9], "RPBE": [-1.24, 0.72, 5.4, 6.8, 7.8], "bonds_at_the_saddle": "Ti–C 2.88 Å", "log10_prefactor": 13.1}, {"step": "Ti(C6H6)* → Ti* + C6H6*", "rev-vdW-DF2": [1.86, -10.9, -6.6, -3.5], "r²SCAN+rVV10": [1.87, 2.24, -10.3, -6.0, -3.1], "optB88-vdW": [1.73, 2.16, -9.4, -5.4, -2.5], "RPBE": [1.64, 2.02, -7.9, -4.1, -1.4], "bonds_at_the_saddle": "Ti–C 3.85 Å", "log10_prefactor": 13.7}, {"step": "C6H6* → C6H6(g)", "times": "2", "rev-vdW-DF2": [0.51, 0.51, 10.3, 11.0, 11.5], "r²SCAN+rVV10": [0.52, 0.52, 10.2, 11.0, 11.5], "optB88-vdW": [0.59, 0.59, 9.5, 10.4, 11.0], "RPBE": [-0.19, 0.0, 13.0, 13.1, 13.1], "log10_prefactor": 15.5}, {"step": "Ti* → Ti(s)", "reaction_energy_eV": {"rev-vdW-DF2": -0.8, "r²SCAN+rVV10": -0.58, "optB88-vdW": -0.79, "RPBE": -0.67}}, {"step": "1/3 Ti(s) + Al* → 1/3 Al3Ti(s)", "times": "3", "reaction_energy_eV": {"rev-vdW-DF2": -0.56, "r²SCAN+rVV10": -0.66, "optB88-vdW": -0.54, "RPBE": -0.55}}]}, {"dose": "Al(CH3CH(CH2)CH3)3", "sum": "3 Al(CH3CH(CH2)CH3)3(g) → 3 Al* + 9 CH3C(CH2)CH3(g) + 9/2 H2(g)", "steps": [{"step": "Al(CH3CH(CH2)CH3)3(g) → Al(CH3CH(CH2)CH3)3*", "times": "3", "rev-vdW-DF2": [-1.11, 0.0, 4.8, 4.7, 4.7], "r²SCAN+rVV10": [-1.15, 0.0, 4.8, 4.7, 4.7], "optB88-vdW": [-1.21, 0.0, 4.8, 4.7, 4.7], "RPBE": [0.59, 0.59, -8.4, -7.1, -6.1]}, {"step": "Al(CH3CH(CH2)CH3)3* → Al(CH3CH(CH2)CH3)2* + CH3CH(CH2)CH3*", "times": "3", "rev-vdW-DF2": [-0.36, 0.05, 12.3, 12.4, 12.4], "r²SCAN+rVV10": [-0.34, 0.06, 12.2, 12.3, 12.3], "optB88-vdW": [-0.33, 0.07, 12.0, 12.2, 12.2], "RPBE": [-0.72, 0.08, 11.9, 12.0, 12.1], "bonds_at_the_saddle": "Al–C 2.59 Å", "log10_prefactor": 12.8}, {"step": "Al(CH3CH(CH2)CH3)2* → Al(CH3CH(CH2)CH3)* + CH3CH(CH2)CH3*", "times": "3", "note": "Its lowest proposed path had no saddle. Any further barrier is the height of a pose on that path over the lowest one.", "rev-vdW-DF2": [-0.01, 0.01, 12.7, 12.7, 12.8], "r²SCAN+rVV10": [0.01, 0.01, 12.9, 13.0, 13.0], "optB88-vdW": [0.02, 0.04, 12.4, 12.5, 12.6], "RPBE": [-0.1, 0.22, 10.4, 10.8, 11.2], "log10_prefactor": 12.8}, {"step": "Al(CH3CH(CH2)CH3)* → Al* + CH3CH(CH2)CH3*", "times": "3", "rev-vdW-DF2": [0.52, 1.08, 1.5, 3.5, 4.8], "r²SCAN+rVV10": [0.63, 1.25, -0.3, 1.9, 3.6], "optB88-vdW": [0.5, 1.1, 1.3, 3.3, 4.7], "RPBE": [0.52, 1.24, -0.2, 2.1, 3.7], "bonds_at_the_saddle": "Al–C 2.61 Å", "log10_prefactor": 13.0}, {"step": "CH3CH(CH2)CH3* → CH3C(CH2)CH3* + H*", "times": "9", "rev-vdW-DF2": [0.34, 1.0, 3.8, 5.4, 6.6], "r²SCAN+rVV10": [0.34, 1.04, 3.3, 5.0, 6.3], "optB88-vdW": [0.37, 0.99, 3.9, 5.5, 6.7], "RPBE": [0.5, 1.07, 3.0, 4.8, 6.0], "bonds_at_the_saddle": "C–H 1.97 Å", "log10_prefactor": 14.2}, {"step": "CH3C(CH2)CH3* → CH3C(CH2)CH3(g)", "times": "9", "rev-vdW-DF2": [0.53, 0.53, 10.8, 11.6, 12.1], "r²SCAN+rVV10": [0.56, 0.56, 10.5, 11.3, 11.9], "optB88-vdW": [0.58, 0.58, 10.3, 11.1, 11.8], "RPBE": [-0.11, 0.0, 13.0, 13.1, 13.1], "log10_prefactor": 16.2}, {"step": "2 H* → H2*", "times": "9/2", "note": "Its top is the highest of several saddles.", "rev-vdW-DF2": [0.25, 0.7, 6.2, 7.6, 8.6], "r²SCAN+rVV10": [0.32, 0.78, 5.4, 7.0, 8.1], "optB88-vdW": [0.21, 0.68, 6.4, 7.8, 8.8], "RPBE": [-0.02, 0.54, 7.9, 9.1, 9.9], "bonds_at_the_saddle": "H–H 0.78 Å", "log10_prefactor": 13.8}, {"step": "H2* → H2(g)", "times": "9/2", "rev-vdW-DF2": [0.05, 0.05, 11.3, 11.2, 11.1], "r²SCAN+rVV10": [0.05, 0.05, 11.3, 11.2, 11.2], "optB88-vdW": [0.06, 0.06, 11.1, 11.1, 11.0], "RPBE": [-0.01, 0.0, 11.9, 11.8, 11.6], "log10_prefactor": 11.7}]}]}, "competing_reactions": {"fastest_steps_of_each_reactant_and_ligand": {"Ti(C6H6)2*": [{"step": "Ti(C6H6)2* → Ti(C6H6)2(g)", "rev-vdW-DF2": [0.79, 0.79, 9.3, 10.6, 11.4], "r²SCAN+rVV10": [0.8, 0.8, 9.3, 10.5, 11.4], "optB88-vdW": [0.89, 0.89, 8.3, 9.7, 10.7], "RPBE": [-0.21, 0.0, 13.0, 13.1, 13.1], "log10_prefactor": 17.5}, {"step": "Ti(C6H6)2* → Ti(cyclo[CCHCHCHCHCH])(C6H6)* + H*", "rev-vdW-DF2": [-0.37, 0.73, 6.1, 7.2, 7.9], "r²SCAN+rVV10": [-0.46, 0.69, 6.5, 7.5, 8.2], "optB88-vdW": [-0.37, 0.73, 6.1, 7.2, 7.9], "RPBE": [0.02, 0.81, 5.2, 6.4, 7.3], "bonds_at_the_saddle": "C–H 1.49 Å", "log10_prefactor": 13.6}, {"step": "Ti(C6H6)2* → Ti(C6H6)* + C6H6*", "values": "as above"}], "Al(CH3CH(CH2)CH3)3*": [{"step": "Al(CH3CH(CH2)CH3)3* → Al(CH3CH(CH2)CH3)2* + CH3CH(CH2)CH3*", "values": "as above"}, {"step": "Al(CH3CH(CH2)CH3)3* → Al(CH3CH(CH2)CH3)3(g)", "rev-vdW-DF2": [1.11, 1.11, 8.0, 9.9, 11.2], "r²SCAN+rVV10": [1.15, 1.15, 7.6, 9.6, 10.9], "optB88-vdW": [1.21, 1.21, 7.0, 9.1, 10.5], "RPBE": [-0.59, 0.0, 13.0, 13.1, 13.1], "log10_prefactor": 19.7}], "C6H6*": [{"step": "C6H6* → C6H6(g)", "values": "as above"}, {"step": "C6H6* → cyclo[CCHCHCHCHCH]* + H*", "rev-vdW-DF2": [0.46, 1.43, -0.9, 1.4, 3.1], "r²SCAN+rVV10": [0.44, 1.45, -1.1, 1.3, 2.9], "optB88-vdW": [0.48, 1.58, -2.4, 0.2, 2.0], "RPBE": [0.59, 1.78, -4.6, -1.6, 0.5], "bonds_at_the_saddle": "C–H 1.62 Å", "log10_prefactor": 14.0}], "CH3CH(CH2)CH3*": [{"step": "CH3CH(CH2)CH3* → CH3C(CH2)CH3* + H*", "values": "as above"}]}, "the_precursor_alone": {"about": "One dose and purge of the precursor on the clean face at 400 °C, in rev-vdW-DF2's simulation.", "gases_given_off_less_taken_up_per_nm2": {"H2(g)": 4.7, "C6H6(g)": 0.019}, "left_on_each_nm2": {"CCC*": 2.9, "Ti(cyclo[CCHCHCHCHCH])*": 0.39, "Ti(C6H6)*": 0.33, "C*": 0.29, "Al*": 0.19}, "one_of_its_routes": "Ti(C6H6)2(g) → Ti(C6H6)* + 2 CCC* + 3 H2(g)", "steps": [{"step": "Ti(C6H6)2(g) → Ti(C6H6)2*", "values": "as above"}, {"step": "Ti(C6H6)2* → Ti(cyclo[CCHCHCHCHCH])(C6H6)* + H*", "values": "as above"}, {"step": "Ti(cyclo[CCHCHCHCHCH])(C6H6)* → Ti(C6H6)* + cyclo[CCHCHCHCHCH]*", "rev-vdW-DF2": [-0.35, 0.1, 11.5, 11.7, 11.9], "r²SCAN+rVV10": [-0.42, 0.08, 11.7, 11.9, 12.0], "optB88-vdW": [-0.33, 0.1, 11.5, 11.7, 11.9], "RPBE": [-0.68, 0.0, 12.6, 12.6, 12.6], "bonds_at_the_saddle": "Ti–C 3.03 Å", "log10_prefactor": 12.6}, {"step": "cyclo[CCHCHCHCHCH]* → cyclo[CCCHCHCHCH]* + H*", "rev-vdW-DF2": [0.24, 0.84, 5.6, 6.8, 7.7], "r²SCAN+rVV10": [0.33, 0.91, 4.8, 6.2, 7.2], "optB88-vdW": [0.24, 0.9, 4.9, 6.3, 7.2], "RPBE": [0.74, 1.17, 2.0, 3.9, 5.2], "bonds_at_the_saddle": "C–H 1.63 Å", "log10_prefactor": 14.2}, {"step": "cyclo[CCCHCHCHCH]* → cyclo[CCCCHCHCH]* + H*", "rev-vdW-DF2": [0.57, 1.58, -2.0, 0.7, 2.5], "r²SCAN+rVV10": [0.51, 1.66, -2.8, 0.0, 1.9], "optB88-vdW": [0.65, 1.72, -3.4, -0.5, 1.5], "RPBE": [0.68, 1.83, -4.6, -1.5, 0.6], "bonds_at_the_saddle": "C–H 1.50 Å", "log10_prefactor": 14.6}, {"step": "cyclo[CCCCHCHCH]* → CCHCHCHCC*", "rev-vdW-DF2": [0.57, 1.21, 0.6, 2.8, 4.3], "r²SCAN+rVV10": [0.66, 1.25, 0.1, 2.4, 4.0], "optB88-vdW": [0.53, 1.09, 1.8, 5.2], "RPBE": [0.92, 1.34, -0.9, 1.6, 3.3], "bonds_at_the_saddle": "C–C 2.69 Å", "log10_prefactor": 13.4}, {"step": "CCHCHCHCC* → CHCHCHC* + C2*", "rev-vdW-DF2": [-0.04, 1.01, 3.0, 4.8, 6.1], "r²SCAN+rVV10": [-0.06, 1.03, 2.8, 4.6, 6.0], "optB88-vdW": [-0.13, 0.95, 3.6, 5.3, 6.6], "RPBE": [-0.18, 0.99, 3.3, 5.1, 6.3], "bonds_at_the_saddle": "C–C 2.38 Å", "log10_prefactor": 13.7}, {"step": "CHCHCHC* → CHCHCC* + H*", "rev-vdW-DF2": [0.63, 0.96, 4.5, 6.1, 7.2], "r²SCAN+rVV10": [0.65, 1.03, 5.4, 6.6], "optB88-vdW": [0.68, 1.02, 3.9, 5.5, 6.7], "RPBE": [0.82, 1.16, 2.4, 4.3, 5.7], "bonds_at_the_saddle": "C–H 1.52 Å", "log10_prefactor": 14.5}, {"step": "CHCHCC* → CHCHC* + C*", "rev-vdW-DF2": [0.48, 1.31, -0.9, 1.5, 3.1], "r²SCAN+rVV10": [0.44, 1.41, -1.9, 0.7, 2.5], "optB88-vdW": [0.39, 1.29, -0.6, 1.7, 3.4], "RPBE": [1.63, -4.2, -1.3, 0.8], "bonds_at_the_saddle": "C–C 2.14 Å", "log10_prefactor": 13.0}, {"step": "CHCHC* → CCHC* + H*", "rev-vdW-DF2": [0.21, 1.04, 3.6, 5.3, 6.5], "r²SCAN+rVV10": [0.29, 1.17, 2.1, 4.1, 5.5], "optB88-vdW": [0.2, 1.07, 3.3, 5.0, 6.3], "RPBE": [0.38, 1.18, 2.0, 4.0, 5.4], "bonds_at_the_saddle": "C–H 1.58 Å", "log10_prefactor": 14.4}, {"step": "CCHC* → CCC* + H*", "rev-vdW-DF2": [-0.05, 1.43, -0.7, 1.8, 3.5], "r²SCAN+rVV10": [-0.15, 1.52, -1.5, 2.9], "optB88-vdW": [-0.06, 1.46, -1.0, 1.5, 3.3], "RPBE": [0.0, 1.5, -1.4, 1.2, 3.0], "bonds_at_the_saddle": "C–H 1.32 Å", "log10_prefactor": 14.4}, {"step": "C2* + C* → CCC*", "rev-vdW-DF2": [-1.58, 0.79, 4.4, 5.9, 6.9], "r²SCAN+rVV10": [-1.74, 0.88, 3.5, 5.1, 6.3], "optB88-vdW": [-1.57, 0.78, 4.5, 6.0, 7.0], "RPBE": [-1.68, 0.93, 3.0, 4.7, 5.9], "bonds_at_the_saddle": "C–C 2.04 Å", "log10_prefactor": 12.9}, {"step": "2 H* → H2*", "times": "3", "values": "as above"}, {"step": "H2* → H2(g)", "times": "3", "values": "as above"}]}, "by_thermodynamics": {"about": "Each reactant's most favourable overall reaction by itself or with the film, whatever its rate, among the calculated solids and this network's gases, by rev-vdW-DF2's free energy at 300 °C.", "Ti(C6H6)2": {"reaction": "11 Al3Ti(s) + Ti(C6H6)2(g) → 12 TiC(s) + 33 Al(s) + 6 H2(g)", "electronic energy, and free energy at 200, 300 and 400 °C with each gas at 1 bar, in eV": {"rev-vdW-DF2": [-5.43, -10.29, -10.97, -11.66], "r²SCAN+rVV10": [-5.53, -10.39, -11.07, -11.76], "optB88-vdW": [-5.67, -10.53, -11.22, -11.91], "RPBE": [-1.07, -5.93, -6.61, -7.3]}, "agreement": "The functionals agree on the sign at 300 °C, where they differ by up to 4.61 eV, or 46% of its mean size."}, "Al(CH3CH(CH2)CH3)3": {"reaction": "12 Al3Ti(s) + Al(CH3CH(CH2)CH3)3(g) → 12 TiC(s) + 37 Al(s) + 27/2 H2(g)", "electronic energy, and free energy at 200, 300 and 400 °C with each gas at 1 bar, in eV": {"rev-vdW-DF2": [0.99, -9.72, -11.3, -12.9], "r²SCAN+rVV10": [1.78, -8.93, -10.51, -12.11], "optB88-vdW": [0.88, -9.83, -11.41, -13.01], "RPBE": [5.29, -5.42, -7.0, -8.6]}, "agreement": "The functionals agree on the sign at 300 °C, where they differ by up to 4.41 eV, or 44% of its mean size."}}, "decomposition_in_the_gas": {"method": "Single points in Gaussian bases in our DFT code, on PBE0-D3(BJ) structures, for the single steps that a search with the learned potential OrbMol-v2 found likeliest. Saddles have transition-state theory's rates, and bonds that break without one a ceiling, from rejoining at every collision. The rates are for 10 Pa of the vapour in 100 Pa of N2, and are forward ones alone, so less is lost where the products rejoin. Surfaces, chains and routes of several steps aren't counted, and can be far faster. Against 5 measured rates of silanes' and aluminium alkyls' eliminations at high pressure, the rates were off by a mean factor of 18.1 in ωB97M-V, 19.8 in PBE0-D3(BJ) and 86.0 in r²SCAN-D4. As free-energy barriers, in ωB97M-V, 8 differences between them of over 0.2 eV (0.68 on average) were 29% off, and 100% had the right sign. So ωB97M-V missed our pass mark (tenfold, with differences under 50% off and 85% right in sign). No transition metal's rate was checked, nor the slowing at low pressure. These rates aren't in the simulation.", "Ti(C6H6)2": {"fastest_at_400_°C": "Ti(C6H6)2 → Ti(C6H6) + C6H6", "doubts": ["Some of these results are doubtful; see the notes after them."], "log10 of a ceiling on the calculated channels' forward rate per second at 200, 300 and 400 °C": {"ωB97M-V": [-10.7, -5.3, -1.5], "PBE0-D3(BJ)": [-13.1, -7.3, -3.2], "r²SCAN-D4": [-14.2, -8.2, -4.0], "ωB97M(2)": [-18.5, -11.7, -7.0], "CCSD(T)": [-18.9, -12.1, -7.3]}, "notes_on_the_results": {"doubts": ["The fastest channel, Ti(C6H6)2 → Ti(C6H6) + C6H6, needs a change of spin, so its real rate may be lower by many powers of ten.", "ωB97M-V's energy of Ti(C6H6)2 → Ti(C6H6) + C6H6 is 75 kJ/mol below CCSD(T)'s 360 (both electronic), so the main value is unsure.", "The energy of Ti(C6H6)2 → Ti(C6H6) + C6H6 by ωB97M(2) lies 39 kJ/mol outside the other functionals' 286 to 318 (all electronic). Either side may be wrong."]}}, "Al(CH3CH(CH2)CH3)3": {"fastest_at_400_°C": "Al(CH3CH(CH2)CH3)3 → AlH(CH3CH(CH2)CH3)2 + CH3C(CH2)CH3", "doubts": ["Some of these results are doubtful; see the notes after them."], "log10 of the calculated channels' forward rate per second at 200, 300 and 400 °C": {"ωB97M-V": [1.4, 3.6, 5.1], "PBE0-D3(BJ)": [2.2, 4.3, 5.7], "r²SCAN-D4": [3.6, 5.4, 6.4], "ωB97M(2)": [1.1, 3.3, 4.9], "CCSD(T)": [1.1, 3.3, 4.9]}, "notes_on_the_results": {"doubts": ["This molecule is one of the check's. At 140 °C and high pressure, ωB97M-V's rate for single molecules is 280 times too fast."]}}}}, "simulated_growth": {"about": "Simulated every 25 °C. Growth is the metal's atoms a nm² in the last cycle, and counts from 0.15. It's unlimited, as in chemical vapour deposition, if it's over 30 or if a dose of the precursor by itself still deposits over a quarter as much after 200 to 1,900 s of it, on the shared steps, which lack any traps or routes that this cycle's add. That deposit may then still be changing, by tenfold or more. What one reactant deposits otherwise is named at about that share, and etching is a net loss of the metal. Such rates assume an endless supply of gas. Self-limited growth needn't be saturated, since the cycle may clear the residues that stop a reactant by itself. A window is where growth is self-limited, the metal's share of the deposit is within 9 at.% of the film's, the precursor doesn't go on depositing with its residues, and no foreign solid is named. One is named only if it's favoured at the end of every dose (in unlimited growth, of the precursor's), among the elements and the incomplete set of compounds, nearly all binary, that were calculated. The face also has to hold over one atom a nm² of each of its foreign elements, even if only in whole ligands, so a solid may be favoured within a window too. Of several, the one that gains most for each of its atoms is named, though another may be more stable. All four functionals put every checked deposition from a halide, a carbonyl or RuO4 too far uphill, by about half of its enthalpy's mean size, so a lack of growth, or etching, may be false even where they agree.", "doubt": "The precursor's carbon has no sink in the model's main runs, so any that stays shuts the face, and limits the growth by assumption. A lack of deposition by the precursor alone, or a window's upper end, is therefore no sign that it's stable. Only bare C atoms and chains become graphite, so any other fragments can jam the face, and delay that by over 100 K. ", "rev-vdW-DF2": {"outcomes": {"50 °C": "no growth of Al3Ti", "75 °C": "no growth of Al3Ti, with solid TiC favoured", "100 °C": "no growth of Al3Ti, with solid Al4C3 favoured; the co-reactant by itself, from the clean face, goes on depositing its own metal", "125 to 575 °C": "the cycles deposit an excess of the co-reactant's metal, with solid C favoured; the co-reactant by itself, from the clean face, goes on depositing its own metal", "600 to 650 °C": "the cycles deposit an excess of the co-reactant's metal, off the film's composition, with solid TiC favoured; the co-reactant by itself, from the clean face, goes on depositing its own metal"}, "°C": [100, 150, 200, 250, 300, 350, 400], "Ti in a cycle": [0, 0, 0, 0, 0, 0, 0], "Al in a cycle": [0.46, 5.1, 8.9, 510], "Ti from the precursor alone, with no sink for its carbon": [0, 0, 0, 0, 0, 0.016, 0], "Ti from the precursor alone, if its residues can form solids, and its carbon graphite, with no barrier": [0, 0, 0, 0, 0], "atoms from Al(CH3CH(CH2)CH3)3 alone, in one dose after a long exposure of the clean face": [1.0, 46, 700, 4500, 18000, 47000, 89000], "C left in broken ligands by its first dose": [7.3, 7.3, 7.3, 7.2], "at_100_°C_where_the_cycles_give_no_growth": {"left_on_each_nm2": {"Al*": 7.3, "Al(CH3CH(CH2)CH3)*": 3.2, "Ti(C6H6)*": 1.3}}}, "r²SCAN+rVV10": {"outcomes": {"50 to 75 °C": "no growth of Al3Ti", "100 °C": "no growth of Al3Ti, with solid TiC favoured", "125 °C": "no growth of Al3Ti, with solid Al4C3 favoured", "150 °C": "no growth of Al3Ti, with solid Al4C3 favoured; the co-reactant by itself, from the clean face, goes on depositing its own metal", "175 °C": "no growth of Al3Ti, with solid C favoured; the co-reactant by itself, from the clean face, goes on depositing its own metal", "200 to 475 °C": "the cycles deposit an excess of the co-reactant's metal, with solid C favoured; the co-reactant by itself, from the clean face, goes on depositing its own metal", "500 to 550 °C": "the cycles deposit an excess of the co-reactant's metal, with solid Al4C3 favoured; the co-reactant by itself, from the clean face, goes on depositing its own metal", "575 to 650 °C": "the cycles deposit an excess of the co-reactant's metal, off the film's composition, with solid TiC favoured; the co-reactant by itself, from the clean face, goes on depositing its own metal"}, "°C": [100, 150, 200, 250, 300, 350, 400], "Ti in a cycle": [0, 0, 0, 0, 0, 0, 0], "Al in a cycle": [0.011, 0.42, 6.9], "Ti from the precursor alone, with no sink for its carbon": [0, 0, 0, 0, 0, 0], "Ti from the precursor alone, if its residues can form solids, and its carbon graphite, with no barrier": [0, 0, 0, 0, 0], "atoms from Al(CH3CH(CH2)CH3)3 alone, in one dose after a long exposure of the clean face": [0, 0.48, 16, 250, 2000, 9600, 27000], "still_changing_in_the_last_cycle": "125, 175 to 275 and 350 to 400 °C", "C left in broken ligands by its first dose": [6.1, 5.6, 5.2, 4.8, 4.9], "at_175_°C_where_the_cycles_give_no_growth": {"left_on_each_nm2": {"Al*": 3.6, "Al(CH3CH(CH2)CH3)*": 3.2, "Ti(C6H6)*": 2.8}}}, "optB88-vdW": {"outcomes": {"50 °C": "no growth of Al3Ti", "75 °C": "no growth of Al3Ti, with solid TiC favoured", "100 to 125 °C": "no growth of Al3Ti, with solid Al4C3 favoured; the co-reactant by itself, from the clean face, goes on depositing its own metal", "150 °C": "the cycles deposit an excess of the co-reactant's metal, with solid Al4C3 favoured; the co-reactant by itself, from the clean face, goes on depositing its own metal", "175 to 400 °C": "the cycles deposit an excess of the co-reactant's metal, with solid C favoured; the co-reactant by itself, from the clean face, goes on depositing its own metal", "425 to 550 °C": "the cycles deposit an excess of the co-reactant's metal, with solid Al4C3 favoured; the co-reactant by itself, from the clean face, goes on depositing its own metal", "575 to 625 °C": "the cycles deposit an excess of the co-reactant's metal, off the film's composition, with solid Al4C3 favoured; the co-reactant by itself, from the clean face, goes on depositing its own metal", "650 °C": "the cycles deposit an excess of the co-reactant's metal, off the film's composition, with solid TiC favoured; the co-reactant by itself, from the clean face, goes on depositing its own metal"}, "°C": [100, 150, 200, 250, 300, 350, 400], "Ti in a cycle": [0, 0, 0, 0, 0, 0, 0], "Al in a cycle": [0.095, 5.3, 49, 48], "Ti from the precursor alone, with no sink for its carbon": [0, 0, 0, 0, 0.0099, 0, 0], "Ti from the precursor alone, if its residues can form solids, and its carbon graphite, with no barrier": [0, 0, 0, 0], "atoms from Al(CH3CH(CH2)CH3)3 alone, in one dose after a long exposure of the clean face": [0.57, 28, 570, 5000, 23000, 67000, 120000], "still_changing_in_the_last_cycle": "100, 200 to 250 and 325 to 400 °C", "C left in broken ligands by its first dose": [7.3, 7.3, 7.3, 7.3, 7.7, 16], "at_125_°C_where_the_cycles_give_no_growth": {"left_on_each_nm2": {"Al*": 13, "Al(CH3CH(CH2)CH3)*": 3.2, "Ti(C6H6)*": 1.2, "cyclo[CCCHCHCHCH]*": 1.2}}}, "RPBE": {"outcomes": {"50 to 650 °C": "no growth of Al3Ti"}, "°C": [100, 150, 200, 250, 300, 350, 400], "Ti in a cycle": [0, 0, 0, 0, 0, 0, 0], "Al in a cycle": [0, 0, 0, 0, 0, 0, 0], "Ti from the precursor alone, with no sink for its carbon": [0, 0, 0, 0, 0, 0, 0], "Ti from the precursor alone, if its residues can form solids, and its carbon graphite, with no barrier": [0, 0, 0, 0, 0, 0, 0], "C left in broken ligands by its first dose": [0, 0, 0, 0, 0, 0, 0], "at_400_°C_where_the_cycles_give_no_growth": {"left_on_each_nm2": {"Al*": 0.35}, "most_limiting_step": "Ti(C6H6)2* → Ti(C6H6)* + C6H6*, in the dose and purge of Ti(C6H6)2. Its barrier on the bare face is 0.72 eV. Made ten times faster both ways, it raises the growth a few cycles later from 1.4e-06 to 1.1e-05, the most of 25 tried that pile up no residue. Over the last 20 of 200 more cycles the mean growth is 1.1e-05 with that haste, and 1.4e-06 without."}}, "rev-vdW-DF2, if every adsorbate crowds every other": {"50 °C": "no growth of Al3Ti", "75 to 125 °C": "no growth of Al3Ti, with solid TiC favoured", "150 to 175 °C": "no growth of Al3Ti, with solid C favoured; the co-reactant by itself, from the clean face, goes on depositing its own metal", "200 to 525 °C": "the cycles deposit an excess of the co-reactant's metal, with solid C favoured; the co-reactant by itself, from the clean face, goes on depositing its own metal", "550 to 650 °C": "no growth of Al3Ti, with solid C favoured; the co-reactant by itself, from the clean face, goes on depositing its own metal"}}, "one_simulated_cycle": {"about": "Cycle 100 of rev-vdW-DF2's simulation at 400 °C, on each nm². Only the largest amounts are given.", "doses": [{"dose": "Ti(C6H6)2", "gases_given_off_less_taken_up": {"CH3C(CH2)CH3(g)": 0.078, "H2(g)": 0.04}, "left_after_its_purge": {"Al*": 9.4, "CCC*": 5.3}, "change_in_solids": {"Al(s)": 0.14}}, {"dose": "Al(CH3CH(CH2)CH3)3", "gases_given_off_less_taken_up": {"CH3C(CH2)CH3(g)": 1500, "H2(g)": 760, "Al(CH3CH(CH2)CH3)3(g)": -510, "CH3CH(CH3)CH3(g)": 0.018}, "left_after_its_purge": {"Al*": 9.4, "CCC*": 5.3, "Al(CH3CH(CH2)CH3)*": 0.092}, "change_in_solids": {"Al(s)": 510}}]}, "simulated_window_up_to_400_°C": {"rev-vdW-DF2": "none", "r²SCAN+rVV10": "none", "optB88-vdW": "none", "RPBE": "none", "agreement": "No functional has one.", "rev-vdW-DF2, if every adsorbate crowds every other": "none"}}